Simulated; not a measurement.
{"material": "amorphous Sb₅₈Te₄₂", "family": "infrared chalcogenide glasses", "design": {"base": "Sb", "second": "Te", "second_percent": 42, "third": null, "third_percent": 0, "fourth": null, "fourth_percent": 0}, "nominal_atomic_percent": {"Sb": 58.0, "Te": 42.0}, "method": "A learned potential (a NEP) cooled 6 melts of about 100 atoms (starting temperature 1200 K) at 2.1 to 6.3 K/ps, under 0.3 GPa, and another, PET-MAD, annealed them. r²SCAN+rVV10 then relaxed each glass's atoms and volume at 0 K. The melts were cooled under a load, which was chosen to bring six trial glasses near their measured densities. So fast a quench leaves more disorder than a real glass has, and the composition may really crystallise or unmix. The cells were relaxed in r²SCAN+rVV10 at one k-point, without spin, first by VASP and then more tightly by our DFT code, which moved a cell's atoms by up to 0.93 Å. The density, the neighbours, the spectrum and HSE06's levels are our DFT code's, of the cells as it left them. The moduli, the formation energy and any dielectric constant are VASP's, of the cells as VASP had left them. A cell counts as relaxed if no force is over 0.15 eV/Å. A learned potential proposes how the ions follow a strain or a field, and directions in which it slides are pinned. That can leave one cell's modulus a fifth too high. The moduli are Voigt's averages, an upper bound. Neighbours are counted within 0.4 Å of the sum of their covalent radii but not across four-membered rings, and their means are over the atoms. The mean bond length averages each kind of bond's median. The formation energy is from the elements' crystals and molecules, whose runs had their own cutoff and k-meshes, with no correction. The electrons' responses are plain r²SCAN's. The spectrum is our DFT code's, of independent electrons on a 2×2×2 mesh, with the empty bands raised by HSE06's shift. Tauc's line is fitted where α is 100,000 to 400,000 per cm. The index is at 1550 nm, from that spectrum alone. The index leaves out the defects' absorption, below the Tauc gap or under 0.25 eV in r²SCAN. A nearly gapless cell's index can be a fifth from the others'. The gap between a cell's HSE06 levels is left out where its gap at Γ in r²SCAN+rVV10 is under 0.25 eV, as such a cell may have a lower state with spin. In plain r²SCAN the mean gap of the cells whose HSE06 gaps are given is 0.36 eV at Γ, but 0.18 eV on the spectrum's mesh, so a gap at Γ can overstate a cell's band gap.", "check_against_measurements": {"summary": "Against measurements on chalcogenide films and glasses, this method's mean error, and its root-mean-square error in a change, were: density 3% low and 4% (32 cases, and 1 with no value); Young's modulus 14% low and 20% (32 cases); index 7% high and 11% (18 cases); dielectric constant κ 4% high and 24% (8 cases, and 2 with no value); Tauc gap 22% low and 29% (27 cases). Over amorphous materials of all sorts, they were 1% high and 2% for 50 bond lengths, and 1% high and 13% for 53 coordination numbers. Between like materials the Tauc gap did no better than predicting no change. There were too few cases to judge dielectric constant κ. No formation energy or thermal conductivity was compared. The check didn't have our DFT code's relaxation, spectra and levels, so the errors with those are untested.", "properties": {"density": {"bar": "met", "least_change_taken_as_resolved": "10%"}, "Young's modulus": {"bar": "missed, with an error in a change of 20%, against a bar of 13% and 44% for predicting no change", "least_change_taken_as_resolved": "22%"}, "refractive index": {"bar": "missed, with an error in a change of 11%, against a bar of 3.5% and 22% for predicting no change", "least_change_taken_as_resolved": "13%"}, "mean bond length": {"bar": "missed, with an error in a change of 2.7% among films, against a bar of 2% and 22% for predicting no change", "least_change_taken_as_resolved": "4%"}, "mean coordination number": {"bar": "missed, with an error in a change of 13% (15% among films), against a bar of 10% and 69% for predicting no change", "least_change_taken_as_resolved": "17%"}}, "failed": {"Tauc gap, between like materials": "an error in a change of 29%, against a bar of 9% and 24% for predicting no change"}}, "density_g_per_cm3": {"mean": 6.025, "standard_error": 0.021, "cells": 6}, "youngs_modulus_gpa": null, "refractive_index": {"mean": 5.674, "standard_error": 0.131, "cells": 6}, "tauc_gap_ev": {"mean": 0.419, "standard_error": 0.025, "cells": 6}, "mean_coordination": {"mean": 2.783, "standard_error": 0.02, "cells": 6}, "mean_bond_length_angstrom": {"mean": 2.895, "standard_error": 0.004, "cells": 6}, "formation_energy_ev_per_atom": {"mean": 0.046, "standard_error": 0.003, "cells": 6}, "reuss_lower_bound_on_youngs_modulus_gpa": null, "neighbours": {"Sb": {"Sb": {"number": 1.661, "median_distance_angstrom": 2.915}, "Te": {"number": 1.555, "median_distance_angstrom": 2.885}}, "Te": {"Sb": {"number": 2.147, "median_distance_angstrom": 2.885}, "Te": {"number": 0.04, "median_distance_angstrom": 2.859}}}, "spectrum": {"note": "Near and below the gap it includes the defect states that so fast a quench leaves. There one cell's transition can dominate, and so coarse a mesh can exaggerate it. Points that those lowest transitions dominate are left out.", "photon_energy_ev": [0.9, 1.4, 1.9, 2.4, 2.9, 3.4], "epsilon_2": [14.849, 23.038, 26.781, 25.834, 22.06, 17.368]}, "each_cells_hse06_gap_between_levels_at_gamma_ev": [0.704, 0.453, 0.376, null, 0.435, 0.604], "hse06_shift_of_the_spectrum_ev": 0.207, "each_cells_refractive_index": [5.645, 5.585, 5.237, 5.613, 5.721, 6.216], "notes_on_the_results": {"why_null": "Values of youngs_modulus_gpa and reuss_lower_bound_on_youngs_modulus_gpa that aren't known to be sound are left out.", "remarks": ["6 of the 6 melts showed Bragg peaks at first, and ended amorphous only when cooled again, faster.", "Cell 1 gave no response to a field. As VASP had left it, its electrons didn't converge along every axis, and its response is left out.", "Cell 2 gave no response to a field. As VASP had left it, its gap in r²SCAN is under 0.25 eV, which is too narrow for a finite field.", "Cell 3 gave no response to a field. As VASP had left it, its gap in r²SCAN is under 0.25 eV, which is too narrow for a finite field.", "Cell 4 gave no response to a field. As VASP had left it, its gap in r²SCAN is under 0.25 eV, which is too narrow for a finite field.", "HSE06's highest filled and lowest empty levels at Γ may be a defect's.", "HSE06's shift is how much further apart it puts the six levels on each side of the gap, on average, than r²SCAN does.", "Tauc's line is fitted to the cells' mean r²SCAN spectrum of independent electrons, raised by HSE06's shift, where α is 100,000 to 400,000 cm⁻¹.", "The cells that have a spectrum have a mean density of 6.025 g/cm³.", "These cells' mean spectrum absorbs at the index's wavelength (α is about 90,000 cm⁻¹), so that figure is the real part."]}, "run_times": ["melt and quench on a learned NEP in LAMMPS, and an anneal on PET-MAD-S 1.6, 6 runs (100 atoms): 1,549 to 1,706 s each on 4 vCPUs (AMD EPYC).", "r²SCAN+rVV10 relaxation in our DFT code, 6 runs (100 atoms): 66 to 270 s each on 8 vCPUs (AMD EPYC).", "r²SCAN optical spectrum and HSE06 levels in our DFT code, 6 runs (100 atoms): 136 to 208 s each on 16 vCPUs (AMD EPYC, Intel Xeon)."]}